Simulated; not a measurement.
{"series": "On the fivefold site of the (01-12) face of a trifluoride of corner-sharing octahedra, HI hands one I to a metal atom, and leaves with one of the surface's halogen atoms", "what_changes": "the compound", "about": "These values are gathered from the members' own records, and the series may have further members that aren't given here. A pair of members is compared in the methods that have both. The methods disagree on it if two put it in opposite orders, each by more than any stated margin, and it's otherwise too close to tell if one is within that margin. Signs are counted likewise. A percentage is null where the mean size is within the margin. Agreement between methods doesn't show that they're right.", "quantities": [{"quantity": "the adsorption energy, in eV", "methods_and_checks": ["A model of a step in thermal atomic layer etching. Materials and reagents are varied systematically, so this pair needn't be a known or workable etch. A star marks what is bound to the surface. Each gas is the one written molecule, though some would condense or form dimers, as those of Al and Ga do strongly. Plane-wave PAW DFT on slabs in the DFT code, with no zero-point terms. A learned potential proposed the structures, r²SCAN+rVV10 converged them, and any other method is a single point on those. This sort missed our check against the temperatures at which chlorosilanes begin to exchange Cl for F on fluoride powders, which tests only an order. Over 14 cases, the path's highest point over the free reagent in r²SCAN+rVV10 put 16 of 22 like pairs (73%) in the measured order, where the mark was 75% and chance gives 50%. No other reagent or sort of surface was tested. Si(CH₃)₄, which doesn't react, lay above SiCl₄ on 5 of the 5 fluorides that have both values, where the mark was 5 of 6. No single step's measured barrier was found. RPBE has no dispersion term, so can put a state that dispersion binds, as it does a large adsorbed molecule, far too high. The methods' agreement is therefore also counted without it. A search with twice the effort and another seed led DFT to a highest saddle or a product over 0.1 eV lower in 8 of 28 repeated cases (by up to 1.19 eV), and to another sort of outcome in 3. On bare oxides alone, it found a lower one in 4 of 7. "], "members": [{"member": "AlF₃", "note": "F* + HI → I* + HF. Its own record lists a doubt.", "r²SCAN+rVV10": -0.84, "HSE06-D3(BJ)": -0.82, "rev-vdW-DF2": -0.7, "RPBE": -0.12, "ωB97M-V": -0.8}, {"member": "GaF₃", "note": "F* + HI → I* + HF. Its own record lists a doubt.", "r²SCAN+rVV10": -0.99, "HSE06-D3(BJ)": -0.9, "rev-vdW-DF2": -0.83, "RPBE": -0.17, "ωB97M-V": -0.9}], "agreement": {"margin": 0.03, "all methods but RPBE": {"on_each_member's_sign": {"agree": 2, "disagree": 0}, "on_each_pair's_order": {"agree": 1, "disagree": 0}}, "all methods": {"on_each_member's_sign": {"agree": 2, "disagree": 0}, "on_each_pair's_order": {"agree": 1, "disagree": 0}}, "HSE06-D3(BJ) against r²SCAN+rVV10": {"on_each_member's_sign": {"agree": 2, "disagree": 0}, "on_each_pair's_order": {"agree": 1, "disagree": 0}, "mean_difference": 0.055, "mean_absolute_difference_as_percent_of_the_mean_size": 6.0, "mean_absolute_difference_in_changes_between_members_as_percent_of_their_mean_size": 46.7}, "rev-vdW-DF2 against r²SCAN+rVV10": {"on_each_member's_sign": {"agree": 2, "disagree": 0}, "on_each_pair's_order": {"agree": 1, "disagree": 0}, "mean_difference": 0.15, "mean_absolute_difference_as_percent_of_the_mean_size": 16.4, "mean_absolute_difference_in_changes_between_members_as_percent_of_their_mean_size": 13.3}, "ωB97M-V against r²SCAN+rVV10": {"on_each_member's_sign": {"agree": 2, "disagree": 0}, "on_each_pair's_order": {"agree": 1, "disagree": 0}, "mean_difference": 0.065, "mean_absolute_difference_as_percent_of_the_mean_size": 7.1, "mean_absolute_difference_in_changes_between_members_as_percent_of_their_mean_size": 33.3}, "RPBE against r²SCAN+rVV10": {"on_each_member's_sign": {"agree": 2, "disagree": 0}, "on_each_pair's_order": {"agree": 1, "disagree": 0}, "mean_difference": 0.77, "mean_absolute_difference_as_percent_of_the_mean_size": 84.2, "mean_absolute_difference_in_changes_between_members_as_percent_of_their_mean_size": 66.7}}}, {"quantity": "the reaction energy, in eV", "methods_and_checks": ["A model of a step in thermal atomic layer etching. Materials and reagents are varied systematically, so this pair needn't be a known or workable etch. A star marks what is bound to the surface. Each gas is the one written molecule, though some would condense or form dimers, as those of Al and Ga do strongly. Plane-wave PAW DFT on slabs in the DFT code, with no zero-point terms. A learned potential proposed the structures, r²SCAN+rVV10 converged them, and any other method is a single point on those. This sort missed our check against the temperatures at which chlorosilanes begin to exchange Cl for F on fluoride powders, which tests only an order. Over 14 cases, the path's highest point over the free reagent in r²SCAN+rVV10 put 16 of 22 like pairs (73%) in the measured order, where the mark was 75% and chance gives 50%. No other reagent or sort of surface was tested. Si(CH₃)₄, which doesn't react, lay above SiCl₄ on 5 of the 5 fluorides that have both values, where the mark was 5 of 6. No single step's measured barrier was found. RPBE has no dispersion term, so can put a state that dispersion binds, as it does a large adsorbed molecule, far too high. The methods' agreement is therefore also counted without it. A search with twice the effort and another seed led DFT to a highest saddle or a product over 0.1 eV lower in 8 of 28 repeated cases (by up to 1.19 eV), and to another sort of outcome in 3. On bare oxides alone, it found a lower one in 4 of 7. "], "members": [{"member": "AlF₃", "note": "F* + HI → I* + HF. Its own record lists a doubt. With 1 I, that I has taken the place of a neighbouring Al's terminal F, and only leans over to the reacting Al. ", "r²SCAN+rVV10": 0.54, "HSE06-D3(BJ)": 0.36, "rev-vdW-DF2": 0.54, "RPBE": 0.76, "ωB97M-V": 0.49}, {"member": "GaF₃", "note": "F* + HI → I* + HF. The surface after is in the lowest form that was found with the ligand on that atom, and not the path's own. Its own record lists a doubt.", "r²SCAN+rVV10": -0.36, "rev-vdW-DF2": -0.4, "RPBE": -0.06, "HSE06-D3(BJ)": -0.49, "ωB97M-V": -0.36}], "agreement": {"margin": 0.03, "all methods but RPBE": {"on_each_member's_sign": {"agree": 2, "disagree": 0}, "on_each_pair's_order": {"agree": 1, "disagree": 0}}, "all methods": {"on_each_member's_sign": {"agree": 2, "disagree": 0}, "on_each_pair's_order": {"agree": 1, "disagree": 0}}, "HSE06-D3(BJ) against r²SCAN+rVV10": {"on_each_member's_sign": {"agree": 2, "disagree": 0}, "on_each_pair's_order": {"agree": 1, "disagree": 0}, "mean_difference": -0.155, "mean_absolute_difference_as_percent_of_the_mean_size": 34.4, "mean_absolute_difference_in_changes_between_members_as_percent_of_their_mean_size": 5.6}, "rev-vdW-DF2 against r²SCAN+rVV10": {"on_each_member's_sign": {"agree": 2, "disagree": 0}, "on_each_pair's_order": {"agree": 1, "disagree": 0}, "mean_difference": -0.02, "mean_absolute_difference_as_percent_of_the_mean_size": 4.4, "mean_absolute_difference_in_changes_between_members_as_percent_of_their_mean_size": 4.4}, "ωB97M-V against r²SCAN+rVV10": {"on_each_member's_sign": {"agree": 2, "disagree": 0}, "on_each_pair's_order": {"agree": 1, "disagree": 0}, "mean_difference": -0.025, "mean_absolute_difference_as_percent_of_the_mean_size": 5.6, "mean_absolute_difference_in_changes_between_members_as_percent_of_their_mean_size": 5.6}, "RPBE against r²SCAN+rVV10": {"on_each_member's_sign": {"agree": 2, "disagree": 0}, "on_each_pair's_order": {"agree": 1, "disagree": 0}, "mean_difference": 0.26, "mean_absolute_difference_as_percent_of_the_mean_size": 57.8, "mean_absolute_difference_in_changes_between_members_as_percent_of_their_mean_size": 8.9}}}]}